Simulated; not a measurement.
{"formula": "CdSeO4·H2O", "space_group": "P2_1/c", "property": "band gap under pressure", "method": {"name": "r²SCAN, from cells of slightly less and more volume with the shape and atoms relaxed, at 0 K", "program": "dft", "known_error": "In our tests of r²SCAN on nine mostly stiff crystals without moments, the gap's dE/d ln V was on average 1.0 eV from the measured one and its dE/dP 7 meV per GPa, though a soft crystal's error per GPa can be many times that."}, "notes": ["The remaining notes are on the crystal's structure and ground state.", "The gap in r²SCAN is typically 20 to 30% too narrow, by our tests."], "values": {"gap_slope_with_pressure_meV_per_GPa": 66.4, "gap_slope_with_log_volume_eV": -2.11, "least_direct_gap_slope_with_log_volume_eV": -2.11, "hydrostatic_bulk_modulus_GPa": 31.8}, "structure": {"cell": {"a": 7.69, "b": 7.693, "c": 8.229, "beta": 120.88}, "sites": [["Cd", "4e", 0.208, 0.237, 0.2586], ["H", "4e", 0.1998, -0.0119, 0.5156], ["H", "4e", 0.4159, 0.0703, 0.6157], ["Se", "4e", 0.2627, 0.6161, 0.5174], ["O", "4e", 0.1092, 0.7246, 1.0012], ["O", "4e", 0.1174, 0.0105, 0.8358], ["O", "4e", 0.2704, 0.101, 0.5406], ["O", "4e", 0.343, 0.5065, 0.7169], ["O", "4e", 0.4576, 0.6958, 0.5142]], "relaxed_in": "r²SCAN", "starting_structure": "a measured one from the Crystallography Open Database"}, "ground_state": {"method": "r²SCAN", "program": "dft", "energy_above_hull_meV_per_atom": 0, "band_gap_eV": 3.43, "magnetic_order": "none"}, "notes_on_the_results": {"notes": ["With 2% less and more volume (steps of 0.02 in ln V), and the shape and atoms relaxed, the pressure changes by +0.67 and −0.60 GPa, which is a bulk modulus of 31.8 GPa. Each 1% of volume changes a by 0.58%, b by 0.16% and c by 0.60%, and the angles too.", "The r²SCAN gap changes by +42 meV when squeezed and by −42 meV when stretched, so dE/d ln V is −2.11 eV and dE/dP is 66.4 meV per GPa.", "The gap stays direct, so the least direct gap has nearly the same slope."]}, "run_times": {"this_property": ["r²SCAN relaxation in a fixed cell, 7 runs (36 atoms, 90 k-points): from 25 s (4 steps) to 54 s (6 steps) on 16 vCPUs, summing to 4.2 min.", "r²SCAN single point with band energies, 3 runs (36 atoms, 3×3×3 k-mesh, bands at 36 k-points): 10 to 13 s each on 16 vCPUs, summing to 33 s.", "Together these used 77 vCPU-minutes."]}}